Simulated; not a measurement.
{"formula": "Fe2NiGa", "space_group": "P4/mmm", "property": "magnetic ground state among collinear orders", "method": {"name": "r²SCAN", "program": "dft", "known_error": "On metals of V to Ni other than oxides and halides in our tests, it told rightly whether a magnet has a net moment or is an antiferromagnet in 82 of 96, made strong magnets' net moments 14% too large on average, and gave moments to 13 of 22 that have no magnetic order. Its competing phases and elements may have used any of our builds. Put on one zero, their energies agreed within 0.13 meV per atom in nine of ten, but about one magnetic run in fifty ended in another state."}, "notes": ["The moments are spins alone, and a site's is that within a sphere whose radius is about 0.4 of its atom's shortest bond.", "Moments that are too large can reverse the polarisation's sign, as they do in iron.", "r²SCAN puts the magnetic metals Cr, Fe and Co too low in energy beside many of their compounds, so one that has been made can seem unstable, most of all where that element is among its competing phases.", "In our tests r²SCAN made most magnetic metals' net moments too large, a few by over half. A weak moment can be several times too large, and even a large one may not be real."], "caution": "Some of these results are doubtful; see the notes after them.", "values": {"magnetic_order": "ferromagnetic", "kind_of_order_is_decided_in_this_method": true, "net_moment_μB_per_formula_unit": 5.55, "magnetisation_T": 1.36, "site_moments_μB": {"Fe": 2.77, "Ni": 0.39, "Ga": -0.1}, "spin_polarisation_at_fermi_level_percent": -47, "list_of_orders": [{"order": "parallel spins", "energy_meV_per_magnetic_atom": 0}, {"order": "spins opposed in none of the Fe–Fe pairs at 2.50 Å, none at 3.54 Å and half at 3.80 Å", "energy_meV_per_magnetic_atom": 33}, {"order": "spins opposed in none of the Fe–Fe pairs at 2.50 Å, none at 3.54 Å and all at 3.80 Å", "energy_meV_per_magnetic_atom": 66}, {"order": "spins opposed in half of the Fe–Fe pairs at 2.50 Å, half at 3.54 Å and none at 3.80 Å", "energy_meV_per_magnetic_atom": 226}, {"order": "spins opposed in all of the Fe–Fe pairs at 2.50 Å, none at 3.54 Å and all at 3.80 Å", "energy_meV_per_magnetic_atom": 503}]}, "measured": ["Measured on Fe2NiGa (inverse Heusler, Hg2CuTi type, F-43m): saturation moment per atom 1.222 μB (SQUID magnetometry)."], "structure": {"cell": {"a": 3.539, "c": 3.801}, "sites": [["Fe", "2e", 0, 0.5, 0.5], ["Ni", "1a", 0, 0, 0], ["Ga", "1c", 0.5, 0.5, 0]], "relaxed_in": "r²SCAN", "starting_structure": "a calculated one from the Alexandria database"}, "ground_state": {"method": "r²SCAN", "program": "dft", "energy_above_hull_meV_per_atom": 38}, "notes_on_the_results": {"notes": ["By their coarse meshes of k-points, the list's energies can be several meV off.", "The polarisation is averaged over about 0.1 eV, and is negative since it favours the minority spin.", "Another structure of this formula, one from OQMD in space group F-43m, lies 10 meV per atom below the crystal.", "This is the lowest state found from 12 collinear starts. The list's distances and energies, per Fe, are from rougher runs with fewer k-points, on the structure relaxed from parallel spins. With the two compared states relaxed and with the full k-points, the best other state of short period (spins opposed in none of the pairs at 2.50 Å, none at 3.54 Å and all at 3.80 Å) lies 63 meV per Fe higher. An order that turns over less often, as with two layers up and two down, or unevenly, as with one spin in four, lies closer to parallel spins, at +32 meV per Fe with the full k-points, but isn't counted as the best other state. The list leaves out further states, from +237 up."]}}